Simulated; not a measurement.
{"formula": "Rb2Na2HgAs2", "space_group": "R-3m", "property": "effective masses", "method": {"name": "r²SCAN+rVV10 without spin–orbit coupling or phonons, as the bare bands' conductivity masses, averaged over each edge's carriers at 300 K", "program": "The DFT code and BoltzTraP2 26.3.1", "known_error": "In our tests against HSE06 with spin–orbit coupling, r²SCAN's mean masses were 8% off for the electrons of 12 semiconductors and 13% off for the holes of nine, which were mostly too light."}, "notes": ["A carrier's mass is the harmonic mean over directions.", "The distance to the next band is the least at one k-point, among the states within 0.1 eV of the edge.", "Spin–orbit coupling on its heavy atoms can change the masses markedly.", "Spin–orbit coupling splits a degenerate valence top, and can make the holes' density-of-states mass lighter.", "The remaining notes are on the crystal's structure and ground state.", "Without spin–orbit coupling, a narrow gap in r²SCAN+rVV10 of a compound of Sb, Te, Hg or Tl can be too wide as well as too narrow."], "structure": {"cell": {"a": 5.351, "c": 29.532}, "sites": [["Rb", "6c", 0, 0, 0.2039], ["Na", "6c", 0, 0, 0.3892], ["Hg", "3a", 0, 0, 0], ["As", "6c", 0, 0, 0.0835]], "relaxed_in": "r²SCAN+rVV10", "starting_structure": "a calculated one from the Open Quantum Materials Database"}, "values": {"electron_mass_mₑ": 0.27, "electron_masses_by_direction_mₑ": {"in the ab plane": 0.28, "along c": 0.27}, "electron_density_of_states_mass_mₑ": 0.27, "effective_density_of_conduction_states_at_300_K_per_cm3": 3.4e+18, "conduction_bottom_at": "Γ", "distance_to_the_next_conduction_band_eV": 1.96, "hole_mass_mₑ": 2.1, "hole_masses_by_direction_mₑ": {"in the ab plane": 2.6, "along c": 1.6}, "hole_density_of_states_mass_mₑ": 8.5, "effective_density_of_valence_states_at_300_K_per_cm3": 6.2e+20, "valence_top_at": "Γ", "distance_to_the_next_valence_band_eV": 0.0}, "ground_state": {"method": "r²SCAN+rVV10", "program": "dft", "energy_above_hull_meV_per_atom": 49, "magnetic_order": "none"}, "notes_on_the_results": {"notes": ["Two bands meet at the valence top, to within 5 meV."]}, "run_times": {"this_property": ["r²SCAN+rVV10 single point with band energies, 3 runs (7 atoms, 108 k-points): from 9 s (bands at 1 k-point) to 14 s (bands at 35 k-points) on 4 vCPUs (Intel Xeon), summing to 35 s.", "r²SCAN+rVV10 single point with band energies, 4 runs (7 atoms, 108 k-points): from 6 s (bands at 199 k-points) to 15 s (bands at 320 k-points) on 16 vCPUs, summing to 41 s.", "BoltzTraP2, band interpolation and Boltzmann transport (7 atoms, 3 bands, 483 irreducible k-points): 13 s on 4 vCPUs (AMD EPYC).", "Together these used 14 vCPU-minutes."]}}